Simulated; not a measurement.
{"series": "The coherent twin boundary on (1 1 1) in zinc-blende ZnTe, by free carriers", "what_changes": "the free carriers", "about": "These values are gathered from the members' own records, and the series may have further members that aren't given here. A pair of members is compared in the methods that have both. The methods disagree on it if two put it in opposite orders, each by more than any stated margin, and it's otherwise too close to tell if one is within that margin. Signs are counted likewise. A percentage is null where the mean size is within the margin. Agreement between methods doesn't show that they're right.", "quantities": [{"quantity": "the fault's energy, in mJ/m²", "methods_and_checks": [{"for": ["10×10²⁰ free electrons per cm³", "2×10²⁰ free electrons per cm³", "2×10²⁰ free holes per cm³", "10×10²⁰ free holes per cm³"], "about": "r²SCAN relaxed a member in the DFT code, with plane waves and PAW, and any other functional is a single point on that structure, scaled to its own volume but for HSE06 and TASK. The carriers have a uniform background of opposite charge in place of dopants, in the neutral crystal's lattice. The smearing weakens their binding, and a deep level can draw only on the carriers of this short cell. Against measured intrinsic, I2 and single Shockley faults in 20 semiconductors, the median error was 10% (6 mJ/m²) in r²SCAN, 11% in HSE06, 18% in PBEsol and 29% in LDA. r²SCAN missed by a factor of 1.7 to 4.6 in ZnO, where it was low, and in GaN, InN, BeO, ZnS and ZnSe, where it was high. Other stackings' energies weren't checked. The effect of strain or of carriers hasn't been checked against measurements."}, {"for": ["none"], "about": "r²SCAN relaxed a member in the DFT code, with plane waves and PAW, and any other functional is a single point on that structure, scaled to its own volume but for HSE06 and TASK. Against measured intrinsic, I2 and single Shockley faults in 20 semiconductors, the median error was 10% (6 mJ/m²) in r²SCAN, 11% in HSE06, 18% in PBEsol and 29% in LDA. r²SCAN missed by a factor of 1.7 to 4.6 in ZnO, where it was low, and in GaN, InN, BeO, ZnS and ZnSe, where it was high. Other stackings' energies weren't checked."}], "members": [{"member": "10×10²⁰ free electrons per cm³", "note": "In HSE06 the DFT code warned of excitonic_instability. That is a numerical caution on a cell with little or no gap, and not a finding.", "r2SCAN": 9.3, "HSE06": 9.0, "PBEsol": 9.9, "LDA": 6.0}, {"member": "2×10²⁰ free electrons per cm³", "note": "In HSE06 the DFT code warned of excitonic_instability. That is a numerical caution on a cell with little or no gap, and not a finding.", "r2SCAN": 11.8, "HSE06": 10.0, "PBEsol": 11.3, "LDA": 12.2}, {"member": "none", "r2SCAN": 11.0, "HSE06": 8.6, "PBEsol": 10.4, "LDA": 11.4}, {"member": "2×10²⁰ free holes per cm³", "note": "In HSE06 the DFT code warned of excitonic_instability. That is a numerical caution on a cell with little or no gap, and not a finding.", "r2SCAN": 11.0, "HSE06": 8.3, "PBEsol": 10.4, "LDA": 11.4}, {"member": "10×10²⁰ free holes per cm³", "note": "In HSE06 the DFT code warned of excitonic_instability. That is a numerical caution on a cell with little or no gap, and not a finding.", "r2SCAN": 11.6, "HSE06": 8.6, "PBEsol": 11.0, "LDA": 12.2}], "agreement": {"margin": 2.0, "all methods": {"on_each_member's_sign": {"agree": 5, "disagree": 0}, "on_each_pair's_order": {"agree": 0, "disagree": 0, "too_close_to_tell": 10}}, "HSE06 against r2SCAN": {"on_each_member's_sign": {"agree": 5, "disagree": 0}, "on_each_pair's_order": {"agree": 0, "disagree": 0, "too_close_to_tell": 10}, "mean_difference": -2.04, "mean_absolute_difference_as_percent_of_the_mean_size": 18.6, "mean_absolute_difference_in_changes_between_members_as_percent_of_their_mean_size": null}, "PBEsol against r2SCAN": {"on_each_member's_sign": {"agree": 5, "disagree": 0}, "on_each_pair's_order": {"agree": 0, "disagree": 0, "too_close_to_tell": 10}, "mean_difference": -0.34, "mean_absolute_difference_as_percent_of_the_mean_size": 5.3, "mean_absolute_difference_in_changes_between_members_as_percent_of_their_mean_size": null}, "LDA against r2SCAN": {"on_each_member's_sign": {"agree": 5, "disagree": 0}, "on_each_pair's_order": {"agree": 2, "disagree": 0, "too_close_to_tell": 8}, "mean_difference": -0.3, "mean_absolute_difference_as_percent_of_the_mean_size": 9.3, "mean_absolute_difference_in_changes_between_members_as_percent_of_their_mean_size": null}}}]}